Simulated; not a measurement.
{"formula": "CaTiTeO6", "space_group": "P-31c", "property": "lattice thermal conductivity", "of": {"temperature_K": 600}, "method": {"name": "the phonons' Boltzmann equation with three-phonon, four-phonon and isotope scattering, and wave-like tunnelling between branches, on forces from r²SCAN", "program": "The DFT code, phono3py 4.13 and FourPhonon 1.3, with our own scripts for the force constants", "known_error": "In our test of r²SCAN near 300 K on 44 crystals that are bonded in three dimensions, it lay typically 13% above single crystals' measured values and 50% above polycrystals', and one in ten was off by a factor of 2."}, "notes": ["The crystal is taken as perfectly ordered, and any mixing of its elements on one kind of site, as in a solid solution, would usually lower the conductivity, and greatly if their masses differ widely.", "The conductivity is a mean over directions, for the perfect lattice as it is at 0 K, whether or not that survives to this temperature.", "The force constants were fitted to the forces in 78 randomly displaced supercells, with Born charges found by perturbation theory with r²SCAN.", "The strongest bonds set the cubic forces' share, which says little of a loosely held atom.", "The carriers' medians are weighted by the heat that each mode carries, and that of the free path needn't be the product of the other two. These medians follow whichever modes still carry the heat, so more scattering can raise them.", "Branches are counted from the lowest at each wavevector.", "The phonons' mesh has 405 wavevectors, and a listed mode's share of the heat is that of all its equivalent wavevectors together. The modes nearest Γ also stand for the longer waves that the mesh misses, so their shares, and those of the lowest frequencies, depend on the mesh.", "Tunnelling between branches is in the conductivity, and is left out of the shares of the heat and of the medians.", "Wavevectors q are in the reciprocal axes of the conventional cell.", "The values leave out spin–orbit coupling.", "The remaining notes are on the crystal's structure and ground state.", "In a wide-gap oxide of Ti, V, Nb, Ta, Mo or W, the gap in r²SCAN is typically 0 to 15% below the measured edge of absorption, by our tests."], "structure": {"cell": {"a": 5.161, "c": 10.01}, "sites": [["Ca", "2b", 0, 0, 0], ["Ti", "2c", "1/3", "2/3", 0.25], ["Te", "2d", "2/3", "1/3", 0.25], ["O", "12i", 0.0062, 0.3759, 0.6434]], "relaxed_in": "r²SCAN", "starting_structure": "a calculated one from the Alexandria database"}, "values": {"conductivity_W_per_m_K": 3.5, "conductivity_by_axis_W_per_m_K": {"a": 4.2, "b": 4.2, "c": 2.2}, "isotopically_pure_conductivity_W_per_m_K": 3.6, "conductivity_in_100_nm_grains_W_per_m_K": 2.9, "conductivity_by_axis_within_one_100_nm_grain_W_per_m_K": {"a": 3.5, "b": 3.5, "c": 1.8}, "frequency_below_which_heat_is_carried_in_100_nm_grains_cm-1": {"50%": 81, "90%": 235}, "percent_of_heat_by_the_lowest_three_branches_in_100_nm_grains": 55, "lattice_thermal_diffusivity_mm2_per_s": 1.2, "isochoric_heat_capacity_MJ_per_m3_K": 2.96, "heat_carriers": {"median_free_path_nm": 13, "median_speed_km_per_s": 3.2, "median_lifetime_ps": 4.1, "percent_of_heat_capacity_that_carries_half_the_heat": 1.0}, "frequency_below_which_heat_is_carried_cm-1": {"50%": 71, "90%": 195}, "percent_of_heat_by_frequency_cm-1": {"0 to 50": 19, "50 to 100": 48, "100 to 150": 17, "150 to 200": 6, "200 to 250": 3, "250 to 300": 1, "300 to 350": 3, "over 350": 3}, "percent_of_heat_by_branch": {"1": 19, "2": 19, "3": 23, "4": 5, "5": 8, "6": 5, "7 to 54": 20}, "modes_that_carry_the_most_heat": [{"branch": 3, "at": "q = (1/9, 0, 0)", "equivalent_wavevectors": 6, "frequency_cm-1": 62, "speed_km_per_s": 7.3, "lifetime_ps": 12, "percent_of_heat": 10.6}, {"branch": 3, "at": "q = (1/9, 0, 1/5)", "equivalent_wavevectors": 12, "frequency_cm-1": 68, "speed_km_per_s": 6.5, "lifetime_ps": 4.8, "percent_of_heat": 5.5}, {"branch": 1, "at": "q = (1/9, 0, 1/5)", "equivalent_wavevectors": 12, "frequency_cm-1": 35, "speed_km_per_s": 3.3, "lifetime_ps": 15, "percent_of_heat": 4.4}, {"branch": 2, "at": "q = (1/9, 0, 1/5)", "equivalent_wavevectors": 12, "frequency_cm-1": 37, "speed_km_per_s": 3.8, "lifetime_ps": 9.8, "percent_of_heat": 3.9}, {"branch": 1, "at": "q = (1/9, 0, 0)", "equivalent_wavevectors": 6, "frequency_cm-1": 24, "speed_km_per_s": 2.8, "lifetime_ps": 21, "percent_of_heat": 2.7}, {"branch": 3, "at": "q = (0, 0, 1/5)", "equivalent_wavevectors": 2, "frequency_cm-1": 34, "speed_km_per_s": 5.0, "lifetime_ps": 19, "percent_of_heat": 2.2}, {"branch": 2, "at": "q = (1/9, 0, 0)", "equivalent_wavevectors": 6, "frequency_cm-1": 33, "speed_km_per_s": 4.0, "lifetime_ps": 8.2, "percent_of_heat": 2.2}, {"branch": 5, "at": "q = (1/9, 1/9, 1/5)", "equivalent_wavevectors": 6, "frequency_cm-1": 101, "speed_km_per_s": 6.0, "lifetime_ps": 4.1, "percent_of_heat": 1.6}], "heat_capacity_weighted_anharmonic_linewidth_percent_of_frequency": 3.9, "cubic_forces_at_classical_thermal_displacements_percent_of_harmonic": 19, "four_phonon_percent_of_heat_carrying_phonons_scattering": 8, "tunnelling_percent_of_conductivity": 14}, "ground_state": {"method": "r²SCAN", "program": "dft", "energy_above_hull_meV_per_atom": 0, "magnetic_order": "none"}, "notes_on_the_results": {"notes": ["The conductivity would be 8% higher without four-phonon scattering, and unchanged in the relaxation-time approximation.", "Our own correction for the longest sound waves, which phono3py's mesh samples poorly, gives 12% of the conductivity.", "The grains' walls are taken to scatter every phonon. The conductivity in grains includes 0.51 W/(m K) of tunnelling, which was calculated again with the walls' scattering added to the modes' widths. The values by axis within one grain include tunnelling.", "Tunnelling isn't calculated again for the mean values without four-phonon scattering and with one isotope of each element, but is held at 0.51 W/(m K).", "By the fitted force constants, the lowest optical mode at Γ is 76 cm⁻¹, moving the atoms mostly perpendicular to c, with 48% of its kinetic energy on Te, 34% on O and 18% on Ti; and the lowest mode of the waves that double the cell, at A, is 50 cm⁻¹, moving the atoms mostly perpendicular to c, with 43% of its kinetic energy on Te, 32% on O and 16% on Ti. A mode can be low because its atoms are heavy, so these shares needn't show which atom is held most loosely.", "A separate calculation of its harmonic spectrum, by frozen waves, found no imaginary mode at its own wavevectors."]}, "run_times": {"this_property": ["Drawing of randomly displaced supercells: 1 s on 4 vCPUs (Intel Xeon).", "r²SCAN single point, 76 runs: from 7 s (54 atoms, 2×2×2 k-mesh) to 23 s (90 atoms, 2×2×2 k-mesh) on 16 vCPUs (AMD EPYC), summing to 16 min.", "r²SCAN single point, 6 runs (54 atoms, 6 k-points): 14 to 20 s each on 4 vCPUs (AMD EPYC), summing to 1.7 min.", "r²SCAN DFPT permittivity and Born charges with their ground state (18 atoms, 48 k-points, further k-points of its own for the field's response): 16 s on 16 vCPUs (AMD EPYC).", "phono3py and FourPhonon, phonon Boltzmann transport with three-phonon scattering and randomly sampled four-phonon processes, after a fit of force constants to given forces (18 atoms, 405 three-phonon q-points): 3.6 min on 16 vCPUs (AMD EPYC).", "Together these used 5.4 vCPU-hours."]}}